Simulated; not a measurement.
{"formula": "TeO2", "space_group": "Pbca", "property": "point defect", "of": {"defect": "N on O's site", "site": ["O", "8c", 0.139, 0.1697, 0.9715]}, "method": {"name": "HSE06 supercell at one k-point, with the atoms held where r²SCAN+rVV10 left them after a search in PBEsol, and corrected for its size", "program": "VASP 6.6.1, with our DFT code for the band gap and the permittivities, and pydefect 0.10.1 for the correction", "known_error": "Only two deep acceptors' levels were checked, which were 0.06 and 0.13 eV deeper than measured; it binds localised holes less deeply than our study in r²SCAN, by up to 2 eV in the widest gaps."}, "notes": ["Only the nearest neighbours are listed, so longer bonds may be left out.", "The remaining notes are on the crystal's structure and ground state.", "A real form can lie above another if it is made at high pressure or temperature. DFT can also misrank two forms, as r²SCAN puts rutile above anatase, and hcp Co above bcc.", "The gap in r²SCAN+rVV10 is typically 20 to 30% too narrow, by our tests."], "caution": "Some of these results are doubtful; see the notes after them.", "values": {"host_band_gap_eV": 3.29, "stable_charges": [1, 0, -1], "transition_levels": [{"charges": "+1/0", "above_valence_band_eV": 0.95, "below_conduction_band_eV": 2.34}, {"charges": "0/-1", "above_valence_band_eV": 0.98, "below_conduction_band_eV": 2.31}]}, "structure": {"cell": {"a": 5.359, "b": 5.61, "c": 12.159}, "sites": [["Te", "8c", 0.0205, 0.123, 0.1177], ["O", "8c", 0.139, 0.1697, 0.9715], ["O", "8c", 0.2137, 0.0808, 0.6666]], "relaxed_in": "r²SCAN+rVV10", "starting_structure": "a measured one from the Crystallography Open Database"}, "ground_state": {"method": "r²SCAN+rVV10", "program": "our DFT code", "energy_above_hull_meV_per_atom": 7, "magnetic_order": "none"}, "notes_on_the_results": {"notes": ["Charges from +1 to −1 were calculated, in a supercell of 96 atoms whose images lie 11.2 Å apart. There, at one mean-value k-point, away from Γ, VASP relaxed eight defect structures with PBEsol, and then, with r²SCAN+rVV10, the best at each charge that the defect held. A relaxation stops, often at its first step in the second functional, once it is predicted to gain under 4 meV more in the first or 8 meV in the second, and that gain is counted. One that runs out of steps may have up to 50 meV left. The size correction (after Kumagai and Oba) uses a static permittivity of 8 to 23 by axis. Of two sites it is on the one that is lowest at a charge of −1, by 0.02 eV in PBEsol. Its other charges were started only there, and on another site its levels may differ.", "VASP then ran HSE06 on four of the defect's structures and on the perfect cell, with the atoms held. Those are the states that were stable in r²SCAN or might become so, and the hybrid hasn't tested any other charge. The valence-band top is the perfect cell's highest level, moved by r²SCAN's step from its k-point to the true top, and the gap of 3.3 eV is HSE06's by our DFT code. These values leave out spin–orbit coupling, which narrows the ground state's gap by 0.07 eV.", "As the Fermi level rises through the gap, the defect's charge goes from +1 to 0, then −1. (+1/0) lies 0.95 eV above the valence-band top and 2.34 eV below the conduction-band bottom. (0/−1) lies 0.98 eV above the valence-band top and 2.31 eV below the conduction-band bottom.", "Counting from the valence-band top, the study from r²SCAN+rVV10's energies, in the same gap, has (+1/0) unsettled at 0.86 eV; (0/−1) at 1.00 eV. That study's energy at a charge of 0 isn't plain r²SCAN's, whose self-interaction tends to spread a carrier. The trapped hole's energy is taken from its orbital, as calculated in the same structure without that carrier.", "At a charge of −1, it has 3 Te at 1.96 to 2.20 Å, where O had 2 Te at 1.91 to 2.15 Å. At a charge of 0, with one unpaired electron and 79% of the atoms' spin on one N, it has 2 Te at 2.01 to 2.15 Å, where O had 2 Te at 1.91 to 2.15 Å. At a charge of +1, it has 3 Te at 1.97 to 2.23 Å, where O had 2 Te at 1.91 to 2.15 Å, and lies 0.4 Å off the site.", "With self-interaction taken out, the study in r²SCAN traps a hole 1.00 eV from the valence-band top, at a charge of 0. Methods can differ by half an eV or more on such a carrier, even on one structure.", "The charge 0 is stable by only 0.02 eV, which is within this method's error, so it may not be stable at all. HSE06 often makes so wide a gap too narrow, by a few tenths of an eV or, in the widest, by over 2 eV, so levels may lie further from one edge or both than is given, and one just inside the true gap may be missed.", "The remaining notes are on the crystal's structure and ground state.", "The crystal lies 7 meV per atom above another structure of this formula, a measured one (COD 1530871) in space group P4_32_12, whose strongest bonds, judged by their lengths, form a three-dimensional network."]}, "run_times": {"this_property": ["Our DFT code, r²SCAN single point, 2 runs (24 atoms): 9 s (24 k-points) and 24 s (100 k-points) on 4 vCPUs (AMD EPYC).", "Our DFT code, r²SCAN single point with band energies (24 atoms, 24 k-points, bands at 70 k-points): 13 s on 16 vCPUs (AMD EPYC).", "Our DFT code, r²SCAN single point with band energies, 2 runs (24 atoms): 12 s (24 k-points, bands at 12 k-points) and 24 s (64 k-points, bands at 4 k-points) on 4 vCPUs (AMD EPYC).", "Our DFT code, HSE06 single point with band energies (24 atoms, 24 k-points, bands at 1 k-point): 91 s on 16 vCPUs (AMD EPYC).", "Our DFT code, r²SCAN DFPT Γ-point phonons, permittivity and Born charges with their ground state (24 atoms, 48 k-points, further k-points of its own for the field's response): 84 s on 16 vCPUs (AMD EPYC).", "pydefect, finite-size charge corrections, 14 runs: 2 to 4 s each on 4 vCPUs (AMD EPYC), summing to 43 s.", "Its runs, timed or not, include those on the perfect crystal, and the semilocal search for the defect's structures."]}}